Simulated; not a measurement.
{"formula": "Al2SbAs", "space_group": "P-4m2", "property": "point defect", "of": {"defect": "O on Sb's site"}, "method": {"name": "HSE06 supercell at one k-point, with the atoms relaxed from where r²SCAN+rVV10 left them after a search in PBEsol, and corrected for its size, with r²SCAN+rVV10's changes of energy in a larger supercell of 96 atoms", "program": "VASP 6.6.1, with our DFT code for the band gap and the permittivities, and pydefect 0.10.1 for the correction", "known_error": "Twenty donors' levels were 0.13 eV from measured ones on average, but the eight deeper than 0.1 eV were 0.3 off and the worst 1.2; those tests had no larger supercell and no relaxation in the hybrid."}, "notes": ["Charges from +1 to −1 were calculated, in a supercell of 48 atoms whose images lie 11.1 Å apart. There, at one mean-value k-point, away from Γ, VASP relaxed nine defect structures with PBEsol, and then, with r²SCAN+rVV10, the best at each charge that the defect held. A relaxation stops, often at its first step in the second functional, once it is predicted to gain under 4 meV more in the first or 8 meV in the second, and that gain is counted. One that runs out of steps may have up to 50 meV left. The size correction (after Kumagai and Oba) uses a static permittivity of 11.0 to 11.2 by axis.", "Only the nearest neighbours are listed, so longer bonds may be left out.", "The remaining notes are on the crystal's structure and ground state.", "Without spin–orbit coupling, a narrow gap in r²SCAN+rVV10 of a compound of Sb, Te, Hg or Tl can be too wide as well as too narrow.", "With spin–orbit coupling a gap in r²SCAN+rVV10 is usually too narrow, so it needn't be nearer the real one than the gap without."], "caution": "Some of these results are doubtful; see the notes after them.", "structure": {"cell": {"a": 4.177, "c": 5.92}, "sites": [["Al", "2g", 0, 0.5, 0.2692], ["Sb", "1a", 0, 0, 0], ["As", "1c", 0.5, 0.5, 0.5]], "relaxed_in": "r²SCAN+rVV10", "starting_structure": "an ordered model of a disordered alloy, made by putting other elements into a structure from the Materials Project or the Crystallography Open Database and relaxing it with the learned potential PET-OMat"}, "values": {"host_band_gap_eV": 1.39, "stable_charges": [1, 0, -1], "transition_levels": [{"charges": "+1/0", "above_valence_band_eV": 0.23, "below_conduction_band_eV": 1.16}, {"charges": "0/-1", "above_valence_band_eV": 0.36, "below_conduction_band_eV": 1.03}], "capture_of_a_carrier": {"charge_before": 0, "captures": "electron", "zero_phonon_line_eV": 1.03, "relaxation_energy_eV": 1.11, "mean_phonon_energy_meV": 18, "huang_rhys_factor": 60.9, "classical_barrier_to_nonradiative_capture_eV": 0.0, "emission_peak_if_radiative_eV": null, "emission_width_at_300_K_eV": null}}, "ground_state": {"method": "r²SCAN+rVV10", "program": "our DFT code", "energy_above_hull_meV_per_atom": 37, "magnetic_order": "none"}, "repeats": [{"of": "the study of a defect in HSE06", "report": ["Where the record gives no value, any figure that this repeat has for it isn't a value either.", "Our DFT code repeated one HSE06 run for each charge that counts, on the structure that was picked from VASP's runs, with its own PAW files. Counting from the valence-band top, it has (+1/0) at 0.19 eV (0.23 eV); (0/−1) at 0.32 eV (0.36 eV). The defect's emission peaks at 0.00 eV (0.00 eV). The light is that of the transition that was picked from VASP's levels, and its relaxation is 1.13 eV (1.11 eV). VASP's values are in brackets. The relaxations, the gap, the step from the supercell's k-point to the true valence-band top and the permittivity weren't repeated. Our DFT code's orbitals weren't examined, so VASP's runs decide which states count. The larger supercell wasn't repeated, so our DFT code's energies are the first one's, with the changes that VASP found in the larger."], "run_times": {"this_calculation": ["Our DFT code, HSE06 single point, 5 runs (48 atoms, 1 k-point): from 43 s (charged cell) to 96 s (spin-polarised) on 16 vCPUs (AMD EPYC), summing to 4.6 min.", "pydefect, finite-size charge corrections, 3 runs: 2 s each on 4 vCPUs (AMD EPYC), summing to 6 s.", "Our DFT code, r²SCAN+rVV10 single point with band energies (4 atoms, 245 k-points, bands at 26 k-points): 8 s on 4 vCPUs (AMD EPYC).", "Together these used 75 vCPU-minutes."]}}], "notes_on_the_results": {"notes": ["VASP then relaxed the perfect cell and three of the defect's structures in HSE06, on the same lattice but without dispersion forces. The perfect cell's atoms moved by up to 0.02 Å, which gained 0.01 eV, and the defect's structures were given the same moves beforehand. The valence-band top is the perfect cell's highest level, moved by r²SCAN's step from its k-point to the true top. The gap of 1.39 eV is HSE06's by our DFT code on r²SCAN's structure, plus the 0.06 eV by which relaxing widened it at the cell's k-point. These values leave out spin–orbit coupling, which narrows the ground state's gap by 0.17 eV.", "With r²SCAN+rVV10, VASP also relaxed the states that are stable or nearly so in a larger supercell, of 96 atoms whose images lie 14.5 Å apart, and corrected them likewise. That changed their energies by −0.03 eV at +1, −0.02 eV at 0 and +0.05 eV at −1. HSE06 wasn't run in that cell, and its energies at those charges are given the same changes.", "As the Fermi level rises through the gap, the defect's charge goes from +1 to 0, then −1. (+1/0) lies 0.23 eV above the valence-band top and 1.16 eV below the conduction-band bottom. (0/−1) lies 0.36 eV above the valence-band top and 1.03 eV below the conduction-band bottom.", "Counting from the valence-band top, the study from r²SCAN+rVV10's energies, in HSE06's gap of 1.33 eV on r²SCAN's structure, has (+1/0) at 0.08 eV; (0/−1) at 0.32 eV.", "At a charge of +1, it has 4 Al at 2.12 to 2.17 Å, where Sb had 4 Al at 2.62 Å. At a charge of 0, with one unpaired electron and 41% of the atoms' spin on one Al and one O, it has 3 Al at 1.87 to 2.01 Å, where Sb had 4 Al at 2.62 Å, and lies 0.8 Å off the site, and one Al atom has moved 0.7 Å towards the defect's site. At a charge of −1, it has 2 Al at 1.73 Å, where Sb had 4 Al at 2.62 Å, and lies 1.2 Å off the site.", "The defect's own relaxation in HSE06 gained 0.01 eV at +1, 0.02 eV at 0 and 0.02 eV at −1.", "At a charge of 0 the defect can capture an electron from the conduction-band bottom, which frees 1.03 eV. The atoms then move, by 9.0 amu^½ Å in mass-weighted distance, and give 1.11 eV to phonons, which is more than that, so it gives off no light. By the forces that set off that motion, the phonons' mean energy is 18 meV, and so the Huang–Rhys factor is 61. The two states' parabolas cross 0.00 eV up, which is the classical barrier to capture without light. Any error in HSE06's gap passes into these energies. Stiff modes rule the phonons' mean energy, so the Huang–Rhys factor is a lower bound. In our one test, HSE06 put the emission of C in GaN 0.6 eV too low.", "The charge 0 is stable by only 0.06 eV, which is within this method's error, so it may not be stable at all."]}, "run_times": {"this_property": ["Our DFT code, r²SCAN single point, 2 runs (4 atoms): 5 s (96 k-points) and 9 s (392 k-points) on 4 vCPUs (AMD EPYC).", "Our DFT code, r²SCAN single point with band energies, 3 runs (4 atoms): from 5 s (96 k-points, bands at 78 k-points) to 5 s (245 k-points, bands at 4 k-points) on 4 vCPUs (AMD EPYC), summing to 15 s.", "Our DFT code, HSE06 single point with band energies (4 atoms, 245 k-points, bands at 4 k-points): 29 s on 16 vCPUs (AMD EPYC).", "Our DFT code, r²SCAN DFPT Γ-point phonons, permittivity and Born charges with their ground state (4 atoms, 216 k-points, 1,000-point k-mesh for the density and further k-points of its own for the field's response): 54 s on 4 vCPUs (AMD EPYC).", "pydefect, finite-size charge corrections, 14 runs: 1 to 2 s each on 4 vCPUs, summing to 27 s.", "Its runs, timed or not, include those on the perfect crystal, and the semilocal search for the defect's structures."]}}